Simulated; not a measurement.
{"formula": "Bi2MgMnS4Br2", "space_group": "C2/m", "property": "Bader charges", "method": {"name": "r²SCAN, with Bader's analysis of the density", "program": "our DFT code", "known_error": "In our tests on over 100 crystals, our DFT code's and VASP's mean charges of an element differed by 0.01 e in the median, and by about 0.3 e at most, in perchlorates, where our DFT code's match a calculation with all the electrons."}, "notes": ["A Bader charge is not an oxidation state: in a salt it's usually smaller, and in an alloy it also counts how the atoms share the space.", "Our own script averages the atoms' charges, and gives any maximum of the density on a bond between two like atoms of a non-metal or metalloid to those atoms.", "The values leave out spin–orbit coupling.", "The remaining notes are on the crystal's structure and ground state.", "A non-collinear magnetic order, of which none was calculated, may be lower.", "Without spin–orbit coupling, the gap in r²SCAN of a compound of Pb, Bi or Po can be far wider than the real one, as it is in PbTe and Bi₂Te₃.", "With spin–orbit coupling a gap in r²SCAN is usually too narrow, so it needn't be nearer the real one than the gap without.", "r²SCAN can choose the wrong magnetic order, or give one to a crystal that really has none."], "structure": {"cell": {"a": 12.723, "b": 3.932, "c": 9.565, "beta": 91.51}, "sites": [["Bi", "4i", 0.2871, 0, 0.6958], ["Mg", "2a", 0, 0, 0], ["Mn", "2c", 0, 0, 0.5], ["S", "4i", 0.0715, 0, 0.2574], ["S", "4i", 0.3629, 0, 0.4463], ["Br", "4i", 0.3662, 0, 0.0624]], "relaxed_in": "r²SCAN", "starting_structure": "a calculated one from the Open Quantum Materials Database"}, "values": {"mean_charges_e": {"Bi": 1.37, "Mg": 1.71, "Mn": 1.3, "S": -1.03, "Br": -0.81}, "mean_basin_volumes_Å3": {"Bi": 23.1, "Mg": 5.9, "Mn": 12.0, "S": 26.6, "Br": 34.4}}, "ground_state": {"method": "r²SCAN", "program": "our DFT code", "energy_above_hull_meV_per_atom": 0, "magnetic_order": "antiferromagnetic"}, "run_times": {"this_property": ["Our DFT code, r²SCAN single point with Bader charges (20 atoms, 96 k-points, spin-polarised): 21 s on 16 vCPUs (AMD EPYC)."]}}